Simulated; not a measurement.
{"formula": "FeRuPtAl", "space_group": "F-43m", "property": "Bader charges", "method": {"name": "r²SCAN, with Bader's analysis of the density", "program": "our DFT code", "known_error": "In our tests on over 100 crystals, our DFT code's and VASP's mean charges of an element differed by 0.01 e in the median, and by about 0.3 e at most, in perchlorates, where our DFT code's match a calculation with all the electrons."}, "notes": ["A Bader charge is not an oxidation state: in a salt it's usually smaller, and in an alloy it also counts how the atoms share the space.", "Our own script averages the atoms' charges, and gives any maximum of the density on a bond between two like atoms of a non-metal or metalloid to those atoms.", "Electrons between the atoms, as in an electride, count as an atom's unless the density has a maximum there.", "The values leave out spin–orbit coupling.", "The remaining notes are on the crystal's structure and ground state.", "r²SCAN puts the magnetic metals Cr, Fe and Co too low in energy beside many of their compounds, so one that has been made can seem unstable, most of all where that element is among its competing phases.", "The magnetic orders were compared without spin–orbit coupling, which is strong on Ru, and can change which is lowest.", "r²SCAN can give a metal moments that are too large, or that the real one lacks, and can choose the wrong order."], "values": {"mean_charges_e": {"Fe": 0.76, "Ru": -1.01, "Pt": -1.85, "Al": 2.09}, "mean_basin_volumes_Å3": {"Fe": 9.8, "Ru": 18.3, "Pt": 21.6, "Al": 5.0}}, "structure": {"cell": {"a": 6.025}, "sites": [["Fe", "4a", 0, 0, 0], ["Ru", "4c", 0.25, 0.25, 0.25], ["Pt", "4d", 0.75, 0.75, 0.75], ["Al", "4b", 0.5, 0.5, 0.5]], "relaxed_in": "r²SCAN", "starting_structure": "a calculated one from the Alexandria database"}, "ground_state": {"method": "r²SCAN", "program": "our DFT code", "energy_above_hull_meV_per_atom": 6, "magnetic_order": "ferromagnetic"}, "run_times": {"this_property": ["Our DFT code, r²SCAN single point with Bader charges (4 atoms, 16×16×16 k-mesh, spin-polarised): 47 s on 4 vCPUs (AMD EPYC)."]}}